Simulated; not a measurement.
{"fragment": "SiH3OCH3", "formula": "SiCH6O", "face": "ZrSi₂(021)", "about": "Part of a network of reactions for the thermal atomic layer deposition of ZrSi2 on itself. The slab was cut from the crystal at rev-vdW-DF2's lattice (a = 3.698, b = 14.789, c = 3.674 Å), and is 8.9 Å thick, with its lowest 56% of atoms held and Si outermost. In rev-vdW-DF2 it had the lowest surface energy, by only 2.8%, of 36 endings of 9 low-index faces that aren't polar, each in its smallest cell, at chemical potentials midway between those of the film's equilibria with its two neighbouring solids. In rev-vdW-DF2's tests of this slab with Cl, CO and an adatom, a finer k-mesh than the energies' moved an energy of adsorption by up to 0.02 eV (1.3%), a wider cell (where the site was the same) by 0.03 eV (2.3%), and more held layers by 0.10 eV (7.1%), where the percentages are of those energies' mean size. By rev-vdW-DF2's static energies this ending would take up more Si even at the film's Si-poor limit, so a lone fragment here binds to a face that would probably be partly covered.", "method": "Plane-wave PAW DFT. rev-vdW-DF2 made the structures and vibrations, from starts that learned potentials proposed, and r²SCAN+rVV10, optB88-vdW and RPBE are single points on those structures. optB88-vdW is close kin to rev-vdW-DF2, so their agreement shows little, and RPBE has no dispersion, so it binds large fragments too weakly. A star marks what is adsorbed. Each fragment is alone in its cell on a clean face, where a film that grows is crowded and rough. Energies are electronic, with no zero-point energy unless they say so. The slab is Zr18Si36, with its lowest 30 atoms held, in a cell of 0.92 nm² by 25 Å, with a dipole correction. Its k-mesh is 2×2 shifted for structures and 3×3 for energies, which are extrapolated from a Gaussian smearing of 0.2 eV. Each energy had a search for lower electronic states. rev-vdW-DF2's also tested for a magnet, and the other methods have spin only where it found one. Free molecules and solids were relaxed in rev-vdW-DF2 too, in cells and meshes of their own, and each method has one cutoff for them and the slab. Atoms count as bonded within 1.22 times the sum of their covalent radii plus 0.1 Å, and hollows of different stacking aren't told apart. Wavenumbers are with the slab held still, so by the reduced mass the stretch of a bond to one of its atoms is too low, by up to about half where that atom is much the lighter.", "search": "The learned potential PET-MAD relaxed 112 starts, which were made by bringing the free molecule down onto the face, and as that could put its centre on the slab, 48 more that were docked. It then tried 64 changes to the lowest. Another learned potential relaxed 144 more starts. DFT relaxed 6 of the proposed structures. Its state came from none of those searches' starts, but from a second search or a saddle's descent.", "known_errors": ["Against 9 binding energies of H, O and small molecules on Ru, Rh and Ir, derived from measurements, the mean absolute error was 0.33 eV (29% of the mean size) in rev-vdW-DF2, 0.49 (43%) in r²SCAN+rVV10, 0.33 (29%) in optB88-vdW and 0.29 (25%) in RPBE. In rev-vdW-DF2, all of them were too strong. RPBE's error is mostly that of NH₃ and two alkanes, which it binds too weakly or not at all. In rev-vdW-DF2, 7 differences between them of over 0.2 eV (0.61 on average) were 25% off, and 100% had the right sign. So rev-vdW-DF2 missed our pass mark (0.2 eV and 25%, with differences under 50% off and 85% right in sign). Trends between faces are barely tested. No measured case had a halogen, a precursor or a large ligand, or was on Mo or a compound.", "A random 75 early fragments were searched again, about three times as hard and from another seed. In rev-vdW-DF2 that found a state over 0.1 eV lower (3% of a mean formation energy) in 6 of them, by at most 0.8 eV. The larger ones among them had had about 50 to 65 starts on PET-MAD, where later ones have 112."], "adsorption_energy_eV": {"reaction": "SiH3OCH3(g) → SiH3OCH3*", "rev-vdW-DF2": -0.9, "r²SCAN+rVV10": -1.05, "optB88-vdW": -0.79, "RPBE": 0.13, "range": "1.18 eV, 164% of their mean size (0.26 eV without RPBE)", "signs": "differ, but only by RPBE's"}, "formation_energy_eV": {"reaction": "CH4(g) + H2O(g) + SiH4(g) → SiH3OCH3* + 2 H2(g)", "rev-vdW-DF2": -0.42, "r²SCAN+rVV10": -0.49, "optB88-vdW": -0.38, "RPBE": 0.91, "range": "1.40 eV, 255% of their mean size (0.11 eV without RPBE)", "signs": "differ, but only by RPBE's"}, "desorption": {"about": "Whole, by detailed balance with an ideal gas, assuming that every collision sticks with no barrier, on 15 sites a nm². It may react sooner. The adsorbate's atoms vibrate harmonically on a rigid slab, with imaginary modes and those under 50 cm⁻¹ raised to that, which understates the entropy of what is loosely bound.", "°C": [200, 300, 400], "rev-vdW-DF2_zero_point_change_on_adsorbing_eV": 0.01, "free_energy_of_adsorption_at_10_Pa_eV": {"rev-vdW-DF2": [0.49, 0.78, 1.07], "r²SCAN+rVV10": [0.34, 0.63, 0.92], "optB88-vdW": [0.6, 0.89, 1.18]}, "log10_rate_constant_per_s": {"rev-vdW-DF2": [9.3, 10.9, 12.0], "r²SCAN+rVV10": [7.7, 9.5, 10.8], "optB88-vdW": [10.4, 11.8, 12.8], "range": [2.7, 2.3, 2.0]}, "unbound_at_this_structure_or_too_weakly_bound_for_a_rate_in": ["RPBE"]}, "in_rev-vdW-DF2": {"bonded": "O to 1 Si; Si to 2 Si and 2 Zr; H to 1 Zr (×2)", "bonds_to_the_slab_Å": {"O5–Si(s)": [1.84], "Si6–Si(s)": [2.37, 2.6], "Si6–Zr(s)": [2.9, 2.94], "H7–Zr(s)": [2.05], "H8–Zr(s)": [2.07]}, "own_bonds_Å": {"C1–H2": 1.1, "C1–H3": 1.1, "C1–H4": 1.1, "C1–O5": 1.45, "O5–Si6": 1.87, "Si6–H7": 1.65, "Si6–H8": 1.65, "Si6–H9": 1.5}, "bader_charge_e": -0.75, "bader_charges_e": {"C1": 0.42, "H2": 0.04, "H3": 0.04, "H4": 0.03, "O5": -1.42, "Si6": 1.98, "H7": -0.61, "H8": -0.62, "H9": -0.62}, "work_function_eV": {"clean": 4.95, "with_it": 4.23}, "d_band_centre_of_the_bonded_atoms_when_clean_eV": 1.29, "largest_move_of_a_slab_atom_Å": 0.26, "wavenumbers_cm-1": "87 114 140 173 223 255 283 380 433 580 726 738 772 951 1127 1143 1200 1225 1356 1401 1413 1420 1434 2110 2929 3006 3042", "poses_and_their_eV_above_it_on_the_structures_mesh": [["O to 1 Si; Si to 2 Si and 2 Zr; H to 1 Zr (×2)", 0.0], ["O to 1 Zr; Si to 1 Si and 2 Zr; H to 1 Zr", 0.16], ["Si to 1 Si and 2 Zr; H to 1 Zr (×2)", 0.23], ["O to 1 Zr; Si to 2 Si and 2 Zr; H to 1 Zr", 0.31]], "structure_Å": "C1 0.00 0.00 2.09; H2 0.78 0.75 1.90; H3 0.07 -0.38 3.12; H4 -0.99 0.44 1.91; O5 0.16 -1.13 1.20; Si6 1.74 -2.11 1.08; H7 0.72 -3.37 0.81; H8 2.50 -0.66 0.82; H9 2.00 -2.27 2.54; Si(s) 0.13 -1.02 -0.64; Zr(s) 0.89 -3.69 -1.20; Zr(s) 2.92 -0.67 -1.20; Si(s) 3.54 -3.29 0.07"}, "run_times": ["a search for a fragment's poses with the learned potential PET-MAD (63 atoms): 513 s on 16 vCPUs (Intel Xeon).", "relaxations with a learned potential, and not DFT (63 atoms): 49 s on one shared H100.", "rev-vdW-DF2 relaxation of a slab, 7 runs (54 to 63 atoms): 18 to 248 s each on 16 vCPUs (AMD EPYC, Intel Xeon).", "rev-vdW-DF2 single point on a slab, with a search for lower electronic states, 3 runs (54 to 63 atoms): 11 to 570 s each on 16 vCPUs (AMD EPYC, Intel Xeon).", "r²SCAN+rVV10 single point on a slab, with a search for lower electronic states, 2 runs (54 to 63 atoms): 65 to 105 s each on 16 vCPUs (AMD EPYC, Intel Xeon).", "optB88-vdW single point on a slab, with a search for lower electronic states, 2 runs (54 to 63 atoms): 26 to 50 s each on 16 vCPUs (AMD EPYC, Intel Xeon).", "RPBE single point on a slab, with a search for lower electronic states, 2 runs (54 to 63 atoms): 16 to 19 s each on 16 vCPUs (AMD EPYC).", "rev-vdW-DF2 force constants of an adsorbate by finite differences in the DFT code, 2 runs (63 atoms): 165 to 302 s each on 16 vCPUs (AMD EPYC)."]}